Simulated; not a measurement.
{"formula": "CoTe2", "space_group": "P-3m1", "property": "surface energy and work function", "of": {"face": "(0 1 -1 3)", "termination": "Te, with Co at 0.61 Å beneath it as cut"}, "method": {"name": "r²SCAN+rVV10 on a slab", "program": "dft", "known_error": "In our r²SCAN tests, work functions were 0.2 eV too low on average and up to 0.7 (37 faces of 16 crystals), and five elements' mean surface energies within 21% of measurement; compounds' are untested."}, "notes": ["The slab has no spin, so any moment that Co would take up at the face is left out.", "The surface stress is rough: in our test on one face of a metal, it went from 0.8 to 1.9 N/m with the mesh and the thickness.", "Layers, chains or molecules can stay where the learned potential left them, with forces under the limit, so the outer atoms' moves are unsure.", "The cut breaks 4.8 Co–Te (2.53 Å) bonds per nm², for the two new faces together.", "The slab is bare and stoichiometric. A learned potential (PET-OMat) chose its cut and starting positions, from which r²SCAN+rVV10 relaxed it. A reconstruction may have been missed, and no other thickness was tried.", "The values leave out spin–orbit coupling.", "The remaining notes are on the crystal's structure and ground state.", "A real form can lie above another if it is made at high pressure or temperature. DFT can also misrank two forms, as r²SCAN puts rutile above anatase, and hcp Co above bcc."], "values": {"surface_energy_J_per_m2": 0.61, "work_function_eV": 5.06, "tensile_surface_stress_averaged_over_directions_N_per_m": 0.7, "outer_atoms_move_out_from_slab_middle_A": {"Te": 0.02}}, "structure": {"cell": {"a": 3.748, "c": 5.542}, "sites": [["Co", "1a", 0, 0, 0], ["Te", "2d", "1/3", "2/3", 0.2382]], "relaxed_in": "r²SCAN+rVV10", "starting_structure": "a calculated one from the Materials Project", "slab": {"atoms": 30, "thickness_A": 16.1, "surface_cell": {"a": 3.75, "b": 11.36, "gamma": 99.5}}}, "ground_state": {"method": "r²SCAN+rVV10", "program": "dft", "energy_above_hull_meV_per_atom": 21, "magnetic_order": "none"}, "notes_on_the_results": {"notes": ["The remaining notes are on the crystal's structure and ground state.", "The crystal lies 21 meV per atom above another structure of this formula, a measured one (COD 1011357) in space group Pnnm."]}, "run_times": {"this_property": ["The learned potential PET-OMat, first guess at the structure, which DFT may not use (3 atoms): 11 s on 4 vCPUs (AMD EPYC).", "The learned potential PET-OMat, screening and relaxations of candidate slabs, 2 runs (at most 112 atoms): 32 s (1 face) and 71 s (12 faces) on 16 vCPUs.", "r²SCAN+rVV10 relaxation in a fixed cell (9 atoms, 100 k-points, cell with vacuum, 5 steps): 17 s on 4 vCPUs (Intel Xeon 6975P-C).", "r²SCAN+rVV10 single point, 2 runs: 11 s (3 atoms, 2,700 k-points) and 28 s (9 atoms, 225 k-points, cell with vacuum) on 4 vCPUs.", "r²SCAN+rVV10 relaxation in a fixed cell (30 atoms, 40 k-points, cell with vacuum, 6 steps): 66 s on 16 vCPUs (AMD EPYC).", "r²SCAN+rVV10 single point, 2 runs: 21 s (3 atoms, 3,075 k-points) and 2.4 min (30 atoms, 75 k-points, cell with vacuum) on 16 vCPUs.", "Together these used 93 vCPU-minutes.", "These runs were for 2 cuts of its faces together."]}}